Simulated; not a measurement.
{"formula": "La6Sb5As", "space_group": "C2/m", "property": "band gap", "method": {"name": "HSE06, without phonons or spin–orbit coupling, but for the values that name the coupling", "program": "dft", "known_error": "In our tests HSE06 closed several narrow gaps, of up to 0.3 eV, and an optical one of 0.75 eV. A zero can also be false where the real crystal has a lower symmetry."}, "caution": "The crystal's structure or ground state is in some doubt; see the notes after the results.", "values": {"band_gap_eV": 0.0, "band_gap_with_spin_orbit_eV": 0.0}, "structure": {"cell": {"a": 7.931, "b": 13.729, "c": 7.927, "beta": 109.47}, "sites": [["La", "4i", 0.258, 0, 0.7458], ["La", "8j", 0.2435, 0.3379, 0.7444], ["Sb", "2a", 0, 0, 0], ["Sb", "4g", 0, 0.3304, 0], ["Sb", "4h", 0, 0.1662, 0.5], ["As", "2d", 0, 0.5, 0.5]], "relaxed_in": "r²SCAN+rVV10", "starting_structure": "a calculated one from the Alexandria database"}, "ground_state": {"method": "r²SCAN+rVV10", "program": "dft", "energy_above_hull_meV_per_atom": 13, "band_gap_eV": 0.0, "band_gap_with_spin_orbit_eV": 0.0, "magnetic_order": "none"}, "notes_on_the_results": {"notes": ["The valence and conduction bands overlap, by at least 0.32 eV.", "When HSE06 is made self-consistent with spin–orbit coupling, any gap is still under 0.05 eV.", "The remaining notes are on the crystal's structure and ground state.", "The ground state's bands, in r²SCAN+rVV10, touch or overlap only slightly, and that functional can close a real gap.", "Spin–orbit coupling takes the ground state's density of states at the Fermi level from 0.07 to 0.09 per eV per atom."]}, "run_times": {"this_property": ["HSE06 single point with band energies (12 atoms, 36 k-points, bands at 3 k-points): 31 s on 16 vCPUs (AMD EPYC).", "HSE06+SOC single point (12 atoms, 36 k-points): 3.1 min on 32 vCPUs (AMD EPYC).", "Together these used 1.8 vCPU-hours."]}}